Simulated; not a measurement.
{"formula": "K2NpSnO6", "space_group": "Fm-3m", "property": "magnetic ground state among collinear orders", "method": {"name": "r²SCAN", "program": "dft", "known_error": "On compounds of Ce, Yb and the actinides in our tests, it told rightly whether a magnet has a net moment or is an antiferromagnet in 29 of 41, and gave moments to 30 of 43 that have no magnetic order."}, "notes": ["The moments are spins alone, and a site's is that within a sphere whose radius is about 0.4 of its atom's shortest bond.", "The values with spin–orbit coupling rest on a further run, with no atom moved and the spins started along c. All the others leave it out. A small change in an actinide's spin doesn't show that the coupling matters little.", "A partly filled 5f shell has several states in r²SCAN, and a calculation can end in one that is up to 0.1 eV per atom above the lowest, with another gap and another ranking of the magnetic orders.", "The moments on neptunium are the spins alone, without the orbital moment, which opposes the spin and is usually as large or larger. The real moments on neptunium, and their order, may be quite different, or they may vanish.", "r²SCAN puts the filled 5f levels of neptunium too high and the empty ones too low, so the real gap may be much wider than r²SCAN's, as it was by 1.5 to 2 eV in our tests of three dioxides.", "With spin–orbit coupling a gap in r²SCAN is usually too narrow, so it needn't be nearer the real one than the gap without."], "caution": "Some of these results are doubtful; see the notes after them.", "structure": {"cell": {"a": 8.264}, "sites": [["K", "8c", 0.25, 0.25, 0.25], ["Np", "4a", 0, 0, 0], ["Sn", "4b", 0.5, 0.5, 0.5], ["O", "24e", 0.2496, 0, 0]], "relaxed_in": "r²SCAN", "starting_structure": "a calculated one from the Alexandria database"}, "values": {"magnetic_order": "antiferromagnetic", "kind_of_order_is_decided_in_this_method": true, "net_moment_μB_per_formula_unit": 0.0, "site_moments_μB": {"Np": [1.01, -1.01], "O": [0.03, -0.03]}, "with_spin_orbit": {"sizes_of_spin_moments_μB": {"Np": 0.94}}, "without_it_on_the_same_k_points": {"sizes_of_spin_moments_μB": {"Np": 1.01}}, "list_of_orders": [{"order": "the ground state's order (spins opposed in 2/3 of the Np–Np pairs at 5.84 Å)", "energy_meV_per_magnetic_atom": -4.2}, {"order": "spins opposed in half of the Np–Np pairs at 5.84 Å", "energy_meV_per_magnetic_atom": -3.0}, {"order": "parallel spins", "energy_meV_per_magnetic_atom": 0}, {"order": "no moments", "energy_meV_per_magnetic_atom": 671}]}, "ground_state": {"method": "r²SCAN", "program": "dft", "energy_above_hull_meV_per_atom": 16}, "notes_on_the_results": {"notes": ["By their coarse meshes of k-points, the list's energies can be several meV off.", "Spins are opposed in 2/3 of the Np–Np pairs at 5.84 Å and in none at 8.26 Å. The spins form alternating (100) layers, 4.1 Å apart.", "This is the lowest state found from four collinear starts. The list's distances and energies, per Np, are from rougher runs with fewer k-points, on the structure relaxed from parallel spins. With the full k-points, and relaxed only where that promised a gain, this state lies 4.0 meV per Np below parallel spins. Relaxing this order promised next to no gain, so its structure is the one to which the parallel start relaxed. In the list, the state at +671 is a metal."]}}